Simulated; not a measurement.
{"formula": "TlAgIrBr6", "space_group": "P312", "property": "relaxed structure and formation energy", "method": {"name": "r²SCAN+rVV10", "program": "dft", "known_error": "On compounds with a large volume per atom in our tests, it missed measured formation enthalpies by 0.06 eV per atom and volumes by 1.7% on average. Its competing phases and elements may have used any of our builds. Put on one zero, their energies agreed within 0.13 meV per atom in nine of ten, but about one magnetic run in fifty ended in another state."}, "notes": ["A learned potential took the relaxation's first steps, and DFT finished it. No distortion of lower symmetry was looked for, except any that an order of spins or orbitals brings, so the crystal may be unstable against one.", "The values with spin–orbit coupling rest on a further run, with no atom moved and the spins started along c. All the others leave it out.", "The hull is built from a list of measured and predicted phases of these elements, in the same method. Most of those were relaxed by a learned potential and then loosely by DFT, which in a few left the potential's cell as it was.", "In our tests the cohesive energies of 22 transition metals missed by 0.4 eV per atom on average, and a compound carries its elements' errors in proportion.", "Without spin–orbit coupling, which lowers free atoms of Tl, Pb, Bi and Po, the cohesive energy is too high.", "The states at the Fermi level are averaged over about 0.1 eV.", "The formation energy is relative to hcp Tl, fcc Ag, fcc Ir and solid Br₂.", "Our list of phases has no other structure of this formula, so none was compared.", "Without a U, r²SCAN+rVV10 can turn an insulating oxide or halide with moments into a metal.", "r²SCAN+rVV10 can give a metal moments that are too large, or that the real one lacks, and can choose the wrong order."], "caution": "Some of these results are doubtful; see the notes after them.", "values": {"formation_energy_eV_per_atom": -0.437, "energy_above_hull_meV_per_atom": 75, "cohesive_energy_eV_per_atom": 2.88, "band_gap_eV": 0.0, "states_at_fermi_level_per_eV_per_atom": 0.82, "unenhanced_sommerfeld_coefficient_mJ_per_K2_per_mol_of_atoms": 1.92, "density_g_per_cm3": 6.02, "volume_Å3_per_atom": 30.17, "magnetic_order": "ferromagnetic", "kind_of_order_is_decided_in_this_method": true, "net_moment_μB_per_formula_unit": 0.89, "formation_energy_with_spin_orbit_eV_per_atom": -0.428, "band_gap_with_spin_orbit_eV": 0.0, "dimensions_of_bonding": 3, "is_polar": false, "nearest_neighbours_Å": {"Ir–Br": 2.49, "Ag–Br": 2.78, "Tl–Br": 3.14}, "neighbours": {"Tl": "6 Br at 3.14 Å [TlBr₆ octahedron, angles 87 to 96°]", "Ag": "6 Br at 2.78 Å [AgBr₆ octahedron, angles 76 to 95°]", "Ir": "6 Br at 2.49 Å [IrBr₆ octahedron, angles 87 to 94°]", "Br": "1 Ir at 2.49 Å, 1 Ag at 2.78 Å (Ir–Br–Ag 98°) and 1 Tl at 3.14 Å"}, "shortest_distances_of_other_pairs_Å": {"Ag–Ir": 3.98}, "lowest_mixture_of_other_formulas": [{"formula": "Tl2IrBr6", "space_group": "P4/mnc", "share_of_atoms": 0.4, "formation_energy_eV_per_atom": -0.638, "structure_is_by_analogy": true}, {"formula": "IrBr3", "space_group": "C2/m", "share_of_atoms": 0.267, "formation_energy_eV_per_atom": -0.386, "structure_is_from": "the Materials Project"}, {"formula": "Ag5Br6", "space_group": "C2/m", "share_of_atoms": 0.244, "formation_energy_eV_per_atom": -0.418, "structure_is_from": "Alexandria"}, {"formula": "TlBr3", "space_group": "C2/m", "share_of_atoms": 0.089, "formation_energy_eV_per_atom": -0.577, "structure_is_by_analogy": true}], "energy_above_that_mixture_meV_per_atom": 75}, "structure": {"cell": {"a": 6.896, "c": 6.593}, "sites": [["Tl", "1a", 0, 0, 0], ["Ag", "1d", "1/3", "2/3", 0.5], ["Ir", "1f", "2/3", "1/3", 0.5], ["Br", "6l", 0.3818, 0.0321, 0.719]], "relaxed_in": "r²SCAN+rVV10", "before_relaxation": {"source": "a calculated one from the Alexandria database", "space_group": "P312", "cell": {"a": 7.05, "c": 6.944}, "sites": [["Tl", "1a", 0, 0, 0], ["Ag", "1d", "1/3", "2/3", 0.5], ["Ir", "1f", "2/3", "1/3", 0.5], ["Br", "6l", 0.3841, 0.0356, 0.7072]]}}, "notes_on_the_results": {"notes": ["Through its 6 Br, Tl shares corners with 6 Ag and 6 Ir. Through its 6 Br, Ag shares edges with 3 Ir, and corners with 6 Tl. Through its 6 Br, Ir shares edges with 3 Ag, and corners with 6 Tl.", "Its states at the Fermi level have no value with spin–orbit coupling, since the ground state and the further runs with it and without it don't all have the same net moment, which may or may not be the coupling's doing.", "The moments vanish in a run with spin–orbit coupling, so the magnetic order that is given may exist only without it."]}, "run_times": {"relaxation_and_ground_state": ["The learned potential PET-MAD, first guess at the structure, which DFT may not use (9 atoms): 13 s on 4 vCPUs (Intel Xeon).", "r²SCAN+rVV10 single point, 6 runs (9 atoms): from 10 s (5×5×5 k-mesh, light settings) to 17 s (150 k-points, spin-polarised, light settings) on 4 vCPUs (Intel Xeon), summing to 87 s.", "r²SCAN+rVV10 single point, 10 runs (spin-polarised, light settings): from 5 s (9 atoms, 81 k-points) to 22 s (18 atoms, 96 k-points) on 16 vCPUs (Intel Xeon), summing to 1.9 min.", "r²SCAN+rVV10 relaxation, 4 runs (9 atoms): from 12 s (150 k-points, spin-polarised, 2 steps) to 40 s (150 k-points, spin-polarised, 8 steps) on 16 vCPUs (Intel Xeon), summing to 81 s.", "r²SCAN+rVV10 single point with band energies, 3 runs (9 atoms, 392 k-points, spin-polarised): from 19 s (bands at 25 k-points) to 27 s (bands at 116 k-points) on 16 vCPUs (Intel Xeon), summing to 65 s.", "r²SCAN+rVV10 single point with density of states (9 atoms, 81 k-points, 648-point k-mesh for the density of states, spin-polarised): 12 s on 16 vCPUs (Intel Xeon).", "r²SCAN+rVV10+SOC single point with density of states, 2 runs (9 atoms, 81 k-points, 648-point k-mesh for the density of states): 25 to 27 s each on 16 vCPUs (AMD EPYC).", "r²SCAN+rVV10+SOC single point with density of states (9 atoms, 81 k-points, 648-point k-mesh for the density of states): 6.2 min on 16 vCPUs (Intel Xeon).", "Together these used 3.2 vCPU-hours."]}}